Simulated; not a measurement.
{"formula": "La2FePd3As4", "space_group": "P-4m2", "property": "magnetic ground state among collinear orders", "method": {"name": "r²SCAN", "program": "dft", "known_error": "On metals of V to Ni other than oxides and halides in our tests, it told rightly whether a magnet has a net moment or is an antiferromagnet in 82 of 96, made strong magnets' net moments 14% too large on average, and gave moments to 13 of 22 that have no magnetic order. Its competing phases and elements may have used any of our builds. Put on one zero, their energies agreed within 0.13 meV per atom in nine of ten, but about one magnetic run in fifty ended in another state."}, "notes": ["The moments are spins alone, and a site's is that within a sphere whose radius is about 0.4 of its atom's shortest bond.", "r²SCAN puts the magnetic metals Cr, Fe and Co too low in energy beside many of their compounds, so one that has been made can seem unstable, most of all where that element is among its competing phases.", "Plain r²SCAN's moments in the antiferromagnetic metals that we tested were about right where the measured ones are large, but 1 to 2 μB too high where those are about 2 μB or less. Plain r²SCAN also gives moments, small or large, to many metals that have no magnetic order."], "caution": "Some of these results are doubtful; see the notes after them.", "values": {"magnetic_order": "antiferromagnetic", "kind_of_order_is_decided_in_this_method": true, "net_moment_μB_per_formula_unit": 0.0, "site_moments_μB": {"Fe": [2.86, -2.86]}, "list_of_orders": [{"order": "the ground state's order (spins opposed in all of the Fe–Fe pairs at 4.43 Å and all at 9.93 Å)", "energy_meV_per_magnetic_atom": -102}, {"order": "spins opposed in all of the Fe–Fe pairs at 4.43 Å and none at 9.93 Å", "energy_meV_per_magnetic_atom": -101}, {"order": "spins opposed in all of the Fe–Fe pairs at 4.43 Å and half at 9.93 Å", "energy_meV_per_magnetic_atom": -89}, {"order": "spins opposed in half of the Fe–Fe pairs at 4.43 Å and all at 9.93 Å", "energy_meV_per_magnetic_atom": -66}, {"order": "parallel spins", "energy_meV_per_magnetic_atom": 0}]}, "structure": {"cell": {"a": 4.417, "c": 9.976}, "sites": [["La", "2g", 0, 0.5, 0.255], ["Fe", "1a", 0, 0, 0], ["Pd", "1b", 0.5, 0.5, 0], ["Pd", "2g", 0, 0.5, 0.621], ["As", "1c", 0.5, 0.5, 0.5], ["As", "1d", 0, 0, 0.5], ["As", "2g", 0, 0.5, 0.8731]], "relaxed_in": "r²SCAN", "starting_structure": "a calculated one from the Alexandria database"}, "ground_state": {"method": "r²SCAN", "program": "dft", "energy_above_hull_meV_per_atom": 47}, "notes_on_the_results": {"notes": ["By their coarse meshes of k-points, the list's energies can be several meV off.", "Spins are opposed in all of the Fe–Fe pairs at 4.42 Å and in none at 6.25 Å. The spins form alternating (111) layers, 3.0 Å apart.", "This is the lowest state found from eight collinear starts. The list's distances and energies, per Fe, are from rougher runs with fewer k-points, on the structure relaxed from parallel spins. With the two compared states relaxed and with the full k-points, this state lies 113 meV per Fe below parallel spins. The list leaves out further states, from −58 up."]}}